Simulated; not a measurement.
{"what": "The passage of one Fe atom through monolayer h-BN with a single B vacancy.", "series": ["Metals through monolayer h-BN with a single B vacancy (the metal changes)", "Fe through openings in monolayer h-BN (the opening changes)"], "method": "Plane-wave PAW DFT in our DFT code, with a smooth cutoff about 510 eV, Gaussian smearing of 0.01 eV, a dipole correction and a search for lower electronic states at each minimum and top. Structures, and every value that names no other method, are from r²SCAN+rVV10 on Γ alone, at its own lattice constant. The values of HSE06+rVV10, rev-vdW-DF2, RPBE are single points at those structures, and not their own minima or saddles. HSE06's rVV10 has our DFT code's own fitted damping. RPBE has no dispersion. The periodic cell is neutral, with one guest, and the sheet free-standing, with no substrate, metal film or field. Energies are static, with no zero-point or thermal terms, and with collinear spin and no spin–orbit coupling.", "search": "The learned potential PET-MAD-S 1.6 proposed the structures: it dropped the atom on up to ten spots of each face (or of one, where they're alike) and put it at 16 random places in the sheet, all within 2.3 Å of the defect's middle, and relaxed 7 ways through, of which 1 had its minima relaxed in DFT. The minima and tops given here were then relaxed in r²SCAN+rVV10, with every atom free and the cell fixed, the tops by a climbing elastic band. The atom was also dropped into the widest channel in r²SCAN+rVV10 itself. The path is the lowest over all those hops, which may be joined through copies by symmetry. Hops that looked far lower than the highest weren't climbed. No path was tried on which the atom stays behind in place of one of the sheet's, so a lower route may exist.", "lab_check": "The barriers are unchecked, as we found no measured one for a metal's passage through a known opening. Against related measurements, mostly on supported sheets or bulk crystals, r²SCAN+rVV10 missed two of our marks. Taking a top under the free atom's energy plus 0.3 eV as passable, it gave 4 of 5 reported outcomes (3 of them inferred with DFT's help), but not the only one that was blocked, Au at bilayer silica. For K on graphene it gave a binding 46% (0.46 eV) stronger, and a height just over 7% lower, than those on graphite, against marks of 25% and 7%. It met our marks on 6 bond lengths in graphene's holes (1.2% off on average; 4 are EXAFS fits of N-doped carbon powders) and on adatoms' sites and magnetism (5 of 6 right, but not Co's site).", "known_errors": "The search can miss a lower path or minimum. A second one, with other random starts and twice the effort, moved 5 of 58 random cases' barriers by over 0.1 eV: one down by 0.4 eV (53%), and four up by 8 to 14%. Another learned potential led DFT to a barrier over 0.1 eV lower in 2 of 27 (by 4 to 5%), and to such a deeper minimum in 1 of 28 (by 7% of its binding). Cells about twice as large moved 10 barriers by 0.05 eV on average (1.5% of their mean, but 45% of the smallest), and their binding energies by up to 7%, though the cases that depend most on the k-mesh weren't among them. In 4 cases VASP, on the same structures, differed by up to 0.02 eV in the barrier (at most 8%) and up to 0.13 eV in the binding energy (29% of that one).", "definitions": "A minimum counts if the guest has pulled none of the sheet's atoms from its place and lies within 3.1 Å of the defect's axis, or else only where no other was found. A landing is the lowest such one that an atom dropped from that side relaxed into, which can lie within the sheet, or at which the proposed paths stopped at over 0.5 Å from the middle on that side, if the way from there has the same top. A barrier is the path's top over that landing, so it leaves out the energy to get away again afterwards. The binding energy is the free atom's and the empty sheet's, less that of the deepest minimum that counts, which needn't lie on the path. A height is over the sheet's middle plane, as that lies about the atom. The solid metal is bcc Fe.", "empty_sheet": {"cell": "N36B35", "unstrained_lattice_constant_A": 2.499, "faces_are_alike": true, "widest_straight_channel_radius_to_the_nuclei_A": 1.56, "buckling_A": 0.51, "cell_moment_muB": {"r²SCAN+rVV10": 1.0, "HSE06+rVV10": 1.0, "rev-vdW-DF2": 1.0, "RPBE": 1.0}, "highest_filled_and_lowest_empty_level_from_the_upper_vacuum_eV": {"r²SCAN+rVV10": [-6.07, -4.8], "HSE06+rVV10": [-6.62, -4.47]}, "about": "This is the lowest form that was found from starts near the plain cut. One whose atoms have hopped to other sites could be lower.", "largest_move_as_the_opening_relaxed_A": 0.3}, "free_atom_moment_muB": {"r²SCAN+rVV10": 4.0, "HSE06+rVV10": 4.0, "rev-vdW-DF2": 4.0, "RPBE": 4.0}, "outcome": "In r²SCAN+rVV10 the opening holds the atom 8.4 eV more tightly than the perfect sheet does, so getting away costs more than passing.", "energies": {"barrier_from_above_eV": {"r²SCAN+rVV10": 1.01, "HSE06+rVV10": 0.96, "rev-vdW-DF2": 0.96, "RPBE": 1.05}, "binding_energy_eV": {"r²SCAN+rVV10": 8.77, "HSE06+rVV10": 8.46, "rev-vdW-DF2": 8.64, "RPBE": 7.94}, "top_over_the_free_atom_eV": {"r²SCAN+rVV10": -7.76, "HSE06+rVV10": -7.51, "rev-vdW-DF2": -7.69, "RPBE": -6.88}, "deepest_minimum_over_the_solid_metal_eV": {"r²SCAN+rVV10": -3.89}, "top_over_the_solid_metal_eV": {"r²SCAN+rVV10": -2.87}, "deepest_minimum_over_an_adatom_on_the_perfect_sheet_eV": {"r²SCAN+rVV10": -8.38, "HSE06+rVV10": -8.47, "rev-vdW-DF2": -8.35, "RPBE": -8.08}, "top_over_an_adatom_on_the_perfect_sheet_eV": {"r²SCAN+rVV10": -7.36, "HSE06+rVV10": -7.52, "rev-vdW-DF2": -7.4, "RPBE": -7.03}}, "agreement": {"barrier_from_above": "The 4 functionals span 0.09 eV (9% of r²SCAN+rVV10's value), and agree on the sign.", "binding_energy": "The 4 functionals span 0.83 eV (9% of r²SCAN+rVV10's value), and agree on the sign.", "top_over_the_free_atom": "The 4 functionals span 0.88 eV (11% of r²SCAN+rVV10's value), and agree on the sign."}, "rates": {"about": "log₁₀ of the passages a second of an atom at the upper landing, by Arrhenius's law with an assumed, and not calculated, attempt frequency of 10¹³ per second. It leaves out getting away on the far side, and the atom's leaving by easier ways.", "at_100_C": {"r²SCAN+rVV10": -0.6, "HSE06+rVV10": 0.0, "rev-vdW-DF2": 0.0, "RPBE": -1.2, "spread_in_decades": 1.2}, "at_400_C": {"r²SCAN+rVV10": 5.4, "HSE06+rVV10": 5.8, "rev-vdW-DF2": 5.8, "RPBE": 5.1, "spread_in_decades": 0.7}}, "landing_from_above": {"height_A": 1.07, "nearest_neighbours_A": {"N": [1.83, 1.83, 1.83]}, "guest_hirshfeld_moment_muB": 3.95, "guest_bader_charge_e": 1.45, "largest_move_of_a_sheet_atom_A": 1.01, "cell_moment_muB": {"r²SCAN+rVV10": 5.0, "HSE06+rVV10": 5.0, "rev-vdW-DF2": 5.0, "RPBE": 5.0}, "highest_filled_and_lowest_empty_level_from_the_upper_vacuum_eV": {"r²SCAN+rVV10": [-5.14, -3.52], "HSE06+rVV10": [-6.06, -2.94]}}, "top_of_the_path": {"height_A": -0.06, "nearest_neighbours_A": {"N": [1.79, 1.79, 1.79]}, "guest_hirshfeld_moment_muB": 3.9, "guest_bader_charge_e": 1.51, "largest_move_of_a_sheet_atom_A": 0.85, "cell_moment_muB": {"r²SCAN+rVV10": 5.0, "HSE06+rVV10": 5.0, "rev-vdW-DF2": 3.0, "RPBE": 3.0}, "highest_filled_and_lowest_empty_level_from_the_upper_vacuum_eV": {"r²SCAN+rVV10": [-5.31, -4.31], "HSE06+rVV10": [-6.43, -3.63]}, "energy_of_bending_the_sheet_alone_eV": 0.84}, "path": {"about": "From above to below, in r²SCAN+rVV10. Energies count from the landing from above, and the images' include the smearing's entropy.", "steps": [{"minimum_eV": 0.0, "height_A": 1.07, "nearest_neighbours_A": {"N": [1.83, 1.83, 1.83]}}, {"hop": "climbed", "top_eV": 1.01, "images_height_A": [1.07, 0.93, -0.06, -0.99, -1.07], "images_eV": [0.0, 0.35, 1.01, 0.15, 0.0], "images_cell_moment_muB": [5.0, 5.0, 5.0, 5.0, 5.0]}, {"minimum_eV": 0.0, "height_A": -1.07, "nearest_neighbours_A": {"N": [1.83, 1.83, 1.83]}}], "crosses_this_far_from_the_axis_A": 0.0}, "structures": {"about": "Cartesian positions in Å, from r²SCAN+rVV10, of the guest and of 24 of the sheet's atoms about its way.", "cell": [[14.996, 0.0, 0.0], [-7.498, 12.987, 0.0], [0.0, 0.0, 14.0]], "empty": ["N 1.34 -0.78 0.00", "B -1.26 2.16 0.10", "N 0.02 1.59 0.26", "N -1.25 3.62 0.09", "B 1.22 -2.18 0.00", "N 2.50 -2.89 0.01", "B 2.50 0.03 0.00", "N 3.75 -0.72 -0.01", "B 1.28 2.18 0.10", "N 2.52 1.46 0.01", "B 0.00 4.34 0.08", "N 1.26 3.63 0.08", "B 3.74 -2.16 0.00", "B 3.76 2.18 0.00", "N -3.76 -0.73 -0.09", "B -3.75 -2.17 -0.08", "N -2.51 -2.91 -0.08", "B -2.50 0.01 -0.10", "N -1.37 -0.81 -0.26", "B -3.75 2.16 0.00", "N -2.50 1.44 0.00", "B 0.00 -4.35 0.00", "B -1.25 -2.20 -0.10", "N -0.01 -2.91 -0.02"], "landing_from_above": ["Fe 0.00 0.00 1.52", "N 1.44 -0.83 0.76", "B -1.26 2.23 0.39", "N 0.00 1.66 0.76", "N -1.26 3.63 0.06", "B 1.30 -2.21 0.40", "N 2.52 -2.91 0.08", "B 2.56 -0.02 0.40", "N 3.78 -0.72 0.08", "B 1.26 2.23 0.39", "N 2.51 1.45 0.34", "B 0.00 4.34 -0.01", "N 1.26 3.63 0.07", "B 3.76 -2.17 0.00", "B 3.74 2.16 0.09", "N -3.78 -0.72 0.06", "B -3.76 -2.17 -0.02", "N -2.52 -2.91 0.06", "B -2.56 -0.02 0.38", "N -1.44 -0.83 0.75", "B -3.74 2.16 0.08", "N -2.51 1.45 0.33", "B 0.00 -4.32 0.09", "B -1.30 -2.21 0.39", "N 0.00 -2.89 0.34"], "top_of_the_path": ["Fe 0.00 -0.02 -0.32", "N 1.52 -0.80 -0.83", "B -1.27 2.21 0.21", "N 0.00 1.60 0.44", "N -1.27 3.64 0.19", "B 1.33 -2.21 -0.61", "N 2.54 -2.92 -0.28", "B 2.60 -0.01 -0.30", "N 3.81 -0.73 -0.06", "B 1.27 2.21 0.21", "N 2.50 1.43 -0.01", "B 0.00 4.34 0.21", "N 1.27 3.64 0.19", "B 3.78 -2.18 -0.10", "B 3.75 2.16 0.08", "N -3.81 -0.73 -0.06", "B -3.78 -2.18 -0.11", "N -2.54 -2.92 -0.28", "B -2.60 -0.01 -0.31", "N -1.52 -0.80 -0.83", "B -3.75 2.16 0.07", "N -2.50 1.43 -0.02", "B 0.00 -4.32 -0.33", "B -1.33 -2.21 -0.61", "N 0.00 -2.87 -0.59"]}, "run_times": ["relaxation with r²SCAN+rVV10 in our DFT code (2 atoms): 4 s on 8 vCPUs (AMD EPYC).", "starting structures, relaxed by the learned potential PET-MAD-S 1.6 (71 atoms): 75 s on 4 vCPUs (AMD EPYC).", "r²SCAN+rVV10 relaxations in our DFT code, with searches for lower electronic states, 17 runs (71 to 72 atoms): 71 to 397 s each on 16 vCPUs (AMD EPYC, Intel Xeon).", "a search for resting places and paths, by the learned potential PET-MAD-S 1.6 (72 atoms): 589 s on 8 vCPUs (AMD EPYC).", "r²SCAN+rVV10 climbing elastic band in our DFT code, with a search for lower electronic states at its top, 2 runs (72 atoms): 348 to 409 s each on 16 vCPUs (AMD EPYC).", "single points in our DFT code, with searches for lower electronic states, by r²SCAN+rVV10, rev-vdW-DF2, RPBE, 4 runs (1 to 72 atoms): 156 to 396 s each on 16 vCPUs (AMD EPYC).", "HSE06+rVV10 single point in our DFT code, started from r²SCAN+rVV10's, with searches for lower electronic states, 4 runs (1 to 72 atoms): 22 to 28 s each on one H200.", "single points in our DFT code, with searches for lower electronic states, by r²SCAN+rVV10 (71 atoms): 60 s on 16 vCPUs (AMD EPYC).", "r²SCAN+rVV10 relaxation of the solid metal in our DFT code (1 atoms): 9 s on 8 vCPUs (AMD EPYC)."]}